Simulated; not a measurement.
{"formula": "La2RhPtIn4", "space_group": "Amm2", "property": "plasma frequency and Fermi velocity", "method": {"name": "r²SCAN", "program": "The DFT code and BoltzTraP2 26.3.1", "known_error": "In our tests on 28 metals, its plasma frequencies missed the measured ones by 13% in the median and were mostly too high, most of all in the magnets Fe and FeSn, at 1.7 and 2.6 times the measured."}, "notes": ["BoltzTraP2 interpolated the bands from 228 irreducible k-points. The sums over the Fermi surface are at 300 K, without spin–orbit coupling. The plasma frequency is Drude's, unscreened. All electrons are taken to have one mean free path λ, which isn't calculated. Correlations that make electrons heavier are left out."], "values": {"plasma_frequency_eV": 3.23, "rms_fermi_velocity_1e5_m_per_s": 4.11, "resistivity_times_mean_free_path_1e-16_ohm_m2": 21.3, "lowest_plasma_frequency_eV": 3.01, "highest_plasma_frequency_eV": 3.43, "resistivity_times_mean_free_path_along_best_axis_1e-16_ohm_m2": 20.0, "resistivity_times_mean_free_path_along_worst_axis_1e-16_ohm_m2": 24.4}, "structure": {"cell": {"a": 7.845, "b": 4.576, "c": 10.491}, "sites": [["La", "2a", 0, 0, 0], ["La", "2b", 0.5, 0, 0.1341], ["Rh", "2a", 0, 0, 0.2662], ["Pt", "2b", 0.5, 0, 0.8499], ["In", "4c", 0.1967, 0, 0.71], ["In", "4c", 0.2983, 0, 0.4174]], "relaxed_in": "r²SCAN", "starting_structure": "a calculated one from the Open Quantum Materials Database"}, "ground_state": {"method": "r²SCAN", "program": "dft", "energy_above_hull_meV_per_atom": 16, "magnetic_order": "none"}, "notes_on_the_results": {"notes": ["The plasma frequency is 3.43 eV along b, 3.23 along c and 3.01 along a, with a root mean square of 3.23. On their own k-mesh, these sums have 0.56 states per eV and atom at the Fermi level.", "The resistivity times λ is 20.0 × 10⁻¹⁶ Ω m² along c, 20.2 along b and 24.4 along a, with a harmonic mean of 21.3."]}, "run_times": {"this_property": ["r²SCAN single point with band energies (8 atoms, 240 k-points, bands at 75 k-points): 26 s on 4 vCPUs (AMD EPYC).", "r²SCAN single point with band energies, 2 runs (8 atoms, 240 k-points): 19 s (bands at 228 k-points) and 24 s (bands at 320 k-points) on 16 vCPUs (AMD EPYC).", "BoltzTraP2, band interpolation and Boltzmann transport, 2 runs (8 atoms, 5 bands): 4 s (75 irreducible k-points) and 5 s (228 irreducible k-points) on 4 vCPUs (AMD EPYC).", "Together these used 14 vCPU-minutes."]}}